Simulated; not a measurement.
{"formula": "CdSe", "space_group": "P6_3mc", "property": "surface energy and band edges", "of": {"face": "(1 1 -2 0)", "termination": "CdSe, with CdSe at 2.16 Å beneath it as cut"}, "method": {"name": "r²SCAN+rVV10 on a slab, with HSE06 for the band edges that are marked so", "program": "dft", "known_error": "In our tests on ten faces, ionisation energies were on average 0.4 eV off in HSE06 and 0.8 in r²SCAN, and up to 1.1 and 1.7 too low (MgO), and seven faces' affinities 0.3 and 0.4 eV off on average, and up to 0.9 and 1.2; the surface energy is untested."}, "notes": ["The cut breaks 7.6 Cd–Se (2.64 Å) bonds per nm², for the two new faces together.", "The slab is bare and stoichiometric. A learned potential (PET-OMat) chose its cut and starting positions, from which r²SCAN+rVV10 relaxed it, with its middle held. A reconstruction may have been missed.", "The remaining notes are on the crystal's structure and ground state.", "A crystal with this formula and space group has been made, but this one began from another, predicted structure, and needn't have the same arrangement of atoms."], "caution": "The crystal's structure or ground state is in some doubt; see the notes after the results.", "structure": {"cell": {"a": 4.316, "c": 14.081}, "sites": [["Cd", "2a", 0, 0, 0], ["Cd", "2b", "1/3", "2/3", 0.2501], ["Se", "2a", 0, 0, 0.1877], ["Se", "2b", "1/3", "2/3", 0.4379]], "relaxed_in": "r²SCAN+rVV10", "starting_structure": "a calculated one from the Open Quantum Materials Database", "slab": {"atoms": 64, "thickness_A": 17.3, "surface_cell": {"a": 7.48, "b": 14.08, "gamma": 90.0}}}, "values": {"surface_energy_J_per_m2": 0.45, "ionisation_energy_eV": 6.0, "electron_affinity_eV": 4.95, "ionisation_energy_hse06_eV": 6.28, "electron_affinity_hse06_eV": 4.73, "gap_at_face_eV": 1.05, "tensile_surface_stress_averaged_over_directions_N_per_m": 0.3, "outer_atoms_move_out_from_slab_middle_A": {"Cd": -0.53, "Se": 0.2}}, "measured": ["Measured on CdSe (hexagonal, P63mc): electron affinity 4.95 eV.", "Measured on CdSe (wurtzite, P63mc): electron affinity 4.95 eV (300 K).", "Measured on CdSe (wurtzite, P63mc): ionisation energy 6.62 eV (photothreshold).", "Measured on CdSe (wurtzite, P63mc): ionisation energy 6.5 eV."], "ground_state": {"method": "r²SCAN+rVV10", "program": "dft", "energy_above_hull_meV_per_atom": 0, "magnetic_order": "none"}, "notes_on_the_results": {"notes": ["The remaining notes are on the crystal's structure and ground state.", "At its size, the gap in r²SCAN+rVV10 is typically 20 to 40% too narrow, by our tests, and can be under half the real one."]}, "run_times": {"this_property": ["The learned potential PET-OMat, first guess at the structure, which DFT may not use (8 atoms): 6 s on 4 vCPUs (AMD EPYC).", "The learned potential PET-OMat, screening and relaxations of candidate slabs, 3 runs (at most 128 atoms): from 45 s (1 face) to 3.6 min (14 faces) on 16 vCPUs, summing to 5.4 min.", "r²SCAN+rVV10 relaxation in a fixed cell, 9 runs (cell with vacuum): from 36 s (24 atoms, 8 k-points, 5 steps) to 1.9 min (40 atoms, 27 k-points, 2 steps) on 16 vCPUs (AMD EPYC), summing to 11 min.", "r²SCAN+rVV10 single point, 13 runs: from 27 s (24 atoms, 10 k-points, cell with vacuum) to 7.6 min (80 atoms, 28 k-points, cell with vacuum) on 16 vCPUs (AMD EPYC), summing to 24 min.", "r²SCAN+rVV10 single point, 9 runs: from 20 s (8 atoms, 72 k-points) to 94 s (24 atoms, 10 k-points, cell with vacuum) on 4 vCPUs (AMD EPYC), summing to 6.6 min.", "r²SCAN+rVV10 single point with band energies, 4 runs (cell with vacuum): from 1.7 min (40 atoms, 10 k-points, bands at 21 k-points) to 5.4 min (40 atoms, 52 k-points, bands at 24 k-points) on 16 vCPUs (AMD EPYC), summing to 12 min.", "r²SCAN+rVV10 single point with band energies, 2 runs (8 atoms, bands at 1 k-point): 12 s (98 k-points) and 13 s (50 k-points) on 4 vCPUs (AMD EPYC).", "HSE06 single point (8 atoms, 98 k-points): 25 s on 16 vCPUs (AMD EPYC).", "HSE06 single point, 4 runs (cell with vacuum): from 5.5 min (24 atoms, 3 k-points) to 29 min (24 atoms, 10 k-points) on 16 vCPUs (AMD EPYC), summing to 58 min.", "Together these used 30 vCPU-hours.", "These runs were for 5 cuts of its faces together."]}}